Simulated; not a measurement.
{"series": "On HfF₄(100), one Hf atom takes 4 of an anionic ligand in exchange for the surface's halide", "what_changes": "the ligand", "about": "These values are gathered from the members' own records, and the series may have further members that aren't given here. A pair of members is compared in the methods that have both. The methods disagree on it if two put it in opposite orders, each by more than any stated margin, and it's otherwise too close to tell if one is within that margin. Signs are counted likewise. A percentage is null where the mean size is within the margin. Agreement between methods doesn't show that they're right.", "quantities": [{"quantity": "the energy to take up the last ligand from its acid, in eV", "methods_and_checks": ["A model of a step in thermal atomic layer etching. Materials and reagents are varied systematically, so this pair needn't be a known or workable etch. Each value is the energy of its equation's right side less the left, so a large positive one is a very unfavourable step. What isn't in square brackets is a gas. Each gas is the one written molecule, though some would condense or form dimers, as those of Al and Ga do strongly. Plane-wave PAW DFT, with no zero-point terms. Learned potentials proposed the structures, r²SCAN+rVV10 converged them, and any other method is a single point on those. RPBE has no dispersion term, so can put a state that dispersion binds, as it does a large adsorbed molecule, far too high. This sort missed our check against the temperatures at which chlorosilanes and TiCl₄ begin to etch fluoride powders, which tests only an order. Over 17 cases, the energy of an atom's whole removal from one flat face in r²SCAN+rVV10 put 28 of 38 like pairs (74%) in the measured order, where the mark was 75% and chance gives 50%. Those cases rest on seven slabs, and no other ligand or sort of surface was tested. With two or more ligands on the atom, one search alone can miss a far lower form. "], "members": [{"member": "Br", "note": "[Hf with 3 Br] + HBr → [Hf with 4 Br] + HF. With 3 Br, a ligand is mainly bonded to a neighbouring Hf atom. By a learned potential, the surface with 4 Br on its Hf atom and 4 F fewer is metastable by about 0.7 eV.", "r²SCAN+rVV10": 1.06, "HSE06-D3(BJ)": 0.89, "ωB97M-V": 1.05}, {"member": "CF₃COO", "note": "[Hf with 3 CF₃COO] + CF₃COOH → [Hf with 4 CF₃COO] + HF. By a learned potential, the surface with 4 CF₃COO on its Hf atom and 4 F fewer is metastable by about 0.7 eV.", "r²SCAN+rVV10": 0.66, "HSE06-D3(BJ)": 0.9, "rev-vdW-DF2": 0.79, "RPBE": 1.63, "ωB97M-V": 0.57}, {"member": "CH₃", "note": "[Hf with 3 CH₃] + CH₄ → [Hf with 4 CH₃] + HF. With 3 CH₃, a form with a ligand on a neighbouring atom may lie lower. With 4 CH₃, 1 CH₃ lies under the surface, and no way there was calculated. So that state's energy isn't that of binding on top. By DFT, the surface with 4 CH₃ on its Hf atom and 4 F fewer is metastable by about 0.3 eV.", "r²SCAN+rVV10": 3.05, "HSE06-D3(BJ)": 2.91, "rev-vdW-DF2": 2.94, "ωB97M-V": 2.99}, {"member": "CH₃COO", "note": "[Hf with 3 CH₃COO] + CH₃COOH → [Hf with 4 CH₃COO] + HF. By a learned potential, the surface with 4 CH₃COO on its Hf atom and 4 F fewer is metastable by about 0.9 eV.", "r²SCAN+rVV10": 0.85, "HSE06-D3(BJ)": 0.97, "rev-vdW-DF2": 0.9, "RPBE": 1.59, "ωB97M-V": 0.74}, {"member": "Cl", "note": "[Hf with 3 Cl] + HCl → [Hf with 4 Cl] + HF. With 4 Cl, a ligand is mainly bonded to a neighbouring Hf atom. By a learned potential, the surface with 4 Cl on its Hf atom and 4 F fewer is metastable by about 0.6 eV.", "r²SCAN+rVV10": 0.83, "HSE06-D3(BJ)": 0.7, "rev-vdW-DF2": 0.78, "RPBE": 0.92, "ωB97M-V": 0.83}, {"member": "C₂H₅", "note": "[Hf with 3 C₂H₅] + C₂H₆ → [Hf with 4 C₂H₅] + HF. With 3 C₂H₅, a form with a ligand on a neighbouring atom may lie lower. With 4 C₂H₅, a form with a ligand on a neighbouring atom may lie lower. With 4 C₂H₅, the bonding C of one lies under the surface, and no way there was calculated. So that state's energy isn't that of binding on top.", "r²SCAN+rVV10": 3.28, "HSE06-D3(BJ)": 3.14, "rev-vdW-DF2": 3.17, "ωB97M-V": 3.26}, {"member": "H", "note": "[Hf with 3 H] + H₂ → [Hf with 4 H] + HF. With 3 H, a form with a ligand on a neighbouring atom may lie lower. With 3 H, 2 H lie under the surface, and no way there was calculated. So that state's energy isn't that of binding on top. With 4 H, a form with a ligand on a neighbouring atom may lie lower. With 4 H, 3 H lie under the surface, and no way there was calculated. So that state's energy isn't that of binding on top.", "r²SCAN+rVV10": 2.13, "HSE06-D3(BJ)": 1.9, "rev-vdW-DF2": 2.0, "RPBE": 1.88, "ωB97M-V": 2.09}, {"member": "HCOO", "note": "[Hf with 3 HCOO] + HCOOH → [Hf with 4 HCOO] + HF. By a learned potential, the surface with 4 HCOO on its Hf atom and 4 F fewer is metastable by about 0.7 eV.", "r²SCAN+rVV10": 0.64, "HSE06-D3(BJ)": 0.79, "rev-vdW-DF2": 0.72, "RPBE": 1.35, "ωB97M-V": 0.57}, {"member": "I", "note": "[Hf with 3 I] + HI → [Hf with 4 I] + HF. With 3 I, a form with a ligand on a neighbouring atom may lie lower. With 3 I, a ligand is mainly bonded to a neighbouring Hf atom. With 4 I, a form with a ligand on a neighbouring atom may lie lower. With 4 I, 1 I lies under the surface, and no way there was calculated. So that state's energy isn't that of binding on top.", "HSE06-D3(BJ)": 0.89, "rev-vdW-DF2": 0.92, "RPBE": 0.53, "ωB97M-V": 1.3}, {"member": "NH₂", "note": "[Hf with 3 NH₂] + NH₃ → [Hf with 4 NH₂] + HF.", "r²SCAN+rVV10": 1.23, "HSE06-D3(BJ)": 1.12, "rev-vdW-DF2": 1.18, "ωB97M-V": 1.17}, {"member": "NMe₂", "note": "[Hf with 3 NMe₂] + HNMe₂ → [Hf with 4 NMe₂] + HF. With 3 NMe₂, the Hf atom has moved 2.7 Å from its site, and is already partly removed. With 4 NMe₂, the Hf atom has moved 2.7 Å from its site, and is already partly removed. NMe₂ is dimethylamide. By a learned potential, the surface with 3 NMe₂ on its Hf atom and 3 F fewer is metastable by about 0.6 eV.", "rev-vdW-DF2": 1.19, "RPBE": 1.87}, {"member": "OCH₃", "note": "[Hf with 3 OCH₃] + CH₃OH → [Hf with 4 OCH₃] + HF. By a learned potential, the surface with 4 OCH₃ on its Hf atom and 4 F fewer is metastable by about 0.3 eV.", "r²SCAN+rVV10": 0.59, "HSE06-D3(BJ)": 0.53, "rev-vdW-DF2": 0.56, "RPBE": 0.87, "ωB97M-V": 0.57}, {"member": "OH", "note": "[Hf with 3 OH] + H₂O → [Hf with 4 OH] + HF. With 4 OH, 1 OH lies under the surface, and no way there was calculated. So that state's energy isn't that of binding on top.", "r²SCAN+rVV10": 0.41, "HSE06-D3(BJ)": 0.38, "rev-vdW-DF2": 0.38, "RPBE": 0.55, "ωB97M-V": 0.39}, {"member": "OiPr", "note": "[Hf with 3 OiPr] + iPrOH → [Hf with 4 OiPr] + HF. With 4 OiPr, the Hf atom has moved 2.8 Å from its site, and is already partly removed. OiPr is isopropoxide. By a learned potential, the surface with 3 OiPr on its Hf atom and 3 F fewer is metastable by about 0.8 eV.", "r²SCAN+rVV10": 0.33, "HSE06-D3(BJ)": 0.1, "rev-vdW-DF2": 0.02, "RPBE": -0.27, "ωB97M-V": 0.3}, {"member": "SCH₃", "note": "[Hf with 3 SCH₃] + CH₃SH → [Hf with 4 SCH₃] + HF. By a learned potential, the surface with 4 SCH₃ on its Hf atom and 4 F fewer is metastable by about 0.7 eV.", "r²SCAN+rVV10": 1.14, "HSE06-D3(BJ)": 0.95, "rev-vdW-DF2": 1.06, "RPBE": 1.75, "ωB97M-V": 1.17}, {"member": "acac", "note": "[Hf with 3 acac] + Hacac → [Hf with 4 acac] + HF. With 4 acac, the Hf atom has moved 2.8 Å from its site, and is already partly removed. acac is acetylacetonate. By a learned potential, the surface with 4 acac on its Hf atom and 4 F fewer is metastable by about 1.5 eV. Its own record lists a doubt.", "r²SCAN+rVV10": 0.9, "HSE06-D3(BJ)": 0.95, "rev-vdW-DF2": 0.74, "RPBE": 1.5, "ωB97M-V": 0.71}, {"member": "hfac", "note": "[Hf with 3 hfac] + Hhfac → [Hf with 4 hfac] + HF. With 4 hfac, the Hf atom has moved 3.4 Å from its site, and is already partly removed. hfac is hexafluoroacetylacetonate. By a learned potential, the surface with 3 hfac on its Hf atom and 3 F fewer is metastable by about 1.4 eV. Its own record lists a doubt.", "r²SCAN+rVV10": 0.94, "HSE06-D3(BJ)": 1.15, "ωB97M-V": 0.85}, {"member": "tfac", "note": "[Hf with 3 tfac] + Htfac → [Hf with 4 tfac] + HF. With 4 tfac, the Hf atom has moved 2.8 Å from its site, and is already partly removed. tfac is trifluoroacetylacetonate. By a learned potential, the surface with 4 tfac on its Hf atom and 4 F fewer is metastable by about 0.9 eV. Its own record lists a doubt.", "r²SCAN+rVV10": 0.79, "HSE06-D3(BJ)": 0.96, "rev-vdW-DF2": 0.72, "RPBE": 1.84, "ωB97M-V": 0.53}]}, {"quantity": "the energy for the atom to leave with its ligands, in eV", "methods_and_checks": ["A model of a step in thermal atomic layer etching. Materials and reagents are varied systematically, so this pair needn't be a known or workable etch. Each value is the energy of its equation's right side less the left, so a large positive one is a very unfavourable step. What isn't in square brackets is a gas. Each gas is the one written molecule, though some would condense or form dimers, as those of Al and Ga do strongly. Plane-wave PAW DFT, with no zero-point terms. Learned potentials proposed the structures, r²SCAN+rVV10 converged them, and any other method is a single point on those. RPBE has no dispersion term, so can put a state that dispersion binds, as it does a large adsorbed molecule, far too high. This sort missed our check against the temperatures at which chlorosilanes and TiCl₄ begin to etch fluoride powders, which tests only an order. Over 17 cases, the energy of an atom's whole removal from one flat face in r²SCAN+rVV10 put 28 of 38 like pairs (74%) in the measured order, where the mark was 75% and chance gives 50%. Those cases rest on seven slabs, and no other ligand or sort of surface was tested. With two or more ligands on the atom, one search alone can miss a far lower form. "], "members": [{"member": "Br", "note": "[Hf with 4 Br] → [vacancy] + HfBr₄. By a learned potential, the surface with 4 Br on its Hf atom and 4 F fewer is metastable by about 0.7 eV.", "r²SCAN+rVV10": 2.05, "HSE06-D3(BJ)": 1.85, "ωB97M-V": 2.2}, {"member": "CF₃COO", "note": "[Hf with 4 CF₃COO] → [vacancy] + Hf(CF₃COO)₄. By a learned potential, the surface with 4 CF₃COO on its Hf atom and 4 F fewer is metastable by about 0.7 eV.", "r²SCAN+rVV10": 4.82, "HSE06-D3(BJ)": 4.06, "rev-vdW-DF2": 3.44, "RPBE": -0.59, "ωB97M-V": 5.01}, {"member": "CH₃", "note": "[Hf with 4 CH₃] → [vacancy] + Hf(CH₃)₄. With 4 CH₃, 1 CH₃ lies under the surface, and no way there was calculated. So that state's energy isn't that of binding on top. By DFT, the surface with 4 CH₃ on its Hf atom and 4 F fewer is metastable by about 0.3 eV.", "r²SCAN+rVV10": 2.34, "HSE06-D3(BJ)": 2.01, "ωB97M-V": 2.42}, {"member": "CH₃COO", "note": "[Hf with 4 CH₃COO] → [vacancy] + Hf(CH₃COO)₄. By a learned potential, the surface with 4 CH₃COO on its Hf atom and 4 F fewer is metastable by about 0.9 eV.", "r²SCAN+rVV10": 4.78, "HSE06-D3(BJ)": 4.25, "rev-vdW-DF2": 3.55, "RPBE": -0.3, "ωB97M-V": 5.03}, {"member": "Cl", "note": "[Hf with 4 Cl] → [vacancy] + HfCl₄. With 4 Cl, a ligand is mainly bonded to a neighbouring Hf atom. By a learned potential, the surface with 4 Cl on its Hf atom and 4 F fewer is metastable by about 0.6 eV.", "r²SCAN+rVV10": 2.38, "HSE06-D3(BJ)": 2.12, "rev-vdW-DF2": 1.51, "RPBE": -0.99, "ωB97M-V": 2.49}, {"member": "C₂H₅", "note": "[Hf with 4 C₂H₅] → [vacancy] + Hf(C₂H₅)₄. With 4 C₂H₅, a form with a ligand on a neighbouring atom may lie lower. With 4 C₂H₅, the bonding C of one lies under the surface, and no way there was calculated. So that state's energy isn't that of binding on top.", "r²SCAN+rVV10": 2.4, "HSE06-D3(BJ)": 2.01, "rev-vdW-DF2": 1.43, "ωB97M-V": 2.46}, {"member": "H", "note": "[Hf with 4 H] → [vacancy] + HfH₄. With 4 H, a form with a ligand on a neighbouring atom may lie lower. With 4 H, 3 H lie under the surface, and no way there was calculated. So that state's energy isn't that of binding on top.", "r²SCAN+rVV10": 4.33, "HSE06-D3(BJ)": 4.14, "rev-vdW-DF2": 3.78, "RPBE": 2.26, "ωB97M-V": 4.13}, {"member": "HCOO", "note": "[Hf with 4 HCOO] → [vacancy] + Hf(HCOO)₄. By a learned potential, the surface with 4 HCOO on its Hf atom and 4 F fewer is metastable by about 0.7 eV.", "r²SCAN+rVV10": 4.89, "HSE06-D3(BJ)": 4.28, "rev-vdW-DF2": 3.65, "RPBE": 0.11, "ωB97M-V": 5.07}, {"member": "I", "note": "[Hf with 4 I] → [vacancy] + HfI₄. With 4 I, a form with a ligand on a neighbouring atom may lie lower. With 4 I, 1 I lies under the surface, and no way there was calculated. So that state's energy isn't that of binding on top.", "r²SCAN+rVV10": 1.84, "HSE06-D3(BJ)": 1.91, "rev-vdW-DF2": 1.19, "ωB97M-V": 2.03}, {"member": "NH₂", "note": "[Hf with 4 NH₂] → [vacancy] + Hf(NH₂)₄.", "r²SCAN+rVV10": 4.88, "HSE06-D3(BJ)": 4.57, "rev-vdW-DF2": 3.94, "RPBE": 1.51, "ωB97M-V": 4.93}, {"member": "NMe₂", "note": "[Hf with 4 NMe₂] → [vacancy] + Hf(NMe₂)₄. With 4 NMe₂, the Hf atom has moved 2.7 Å from its site, and is already partly removed.", "r²SCAN+rVV10": 3.73, "HSE06-D3(BJ)": 3.39, "rev-vdW-DF2": 2.89, "RPBE": -0.2, "ωB97M-V": 3.9}, {"member": "OCH₃", "note": "[Hf with 4 OCH₃] → [vacancy] + Hf(OCH₃)₄. By a learned potential, the surface with 4 OCH₃ on its Hf atom and 4 F fewer is metastable by about 0.3 eV.", "r²SCAN+rVV10": 4.32, "HSE06-D3(BJ)": 3.82, "rev-vdW-DF2": 3.33, "RPBE": 0.42, "ωB97M-V": 4.37}, {"member": "OH", "note": "[Hf with 4 OH] → [vacancy] + Hf(OH)₄. With 4 OH, 1 OH lies under the surface, and no way there was calculated. So that state's energy isn't that of binding on top.", "r²SCAN+rVV10": 4.67, "HSE06-D3(BJ)": 4.26, "rev-vdW-DF2": 3.75, "RPBE": 1.58, "ωB97M-V": 4.7}, {"member": "OiPr", "note": "[Hf with 4 OiPr] → [vacancy] + Hf(OiPr)₄. With 4 OiPr, the Hf atom has moved 2.8 Å from its site, and is already partly removed. By a learned potential, the surface with 4 OiPr on its Hf atom and 4 F fewer is metastable by about 0.2 eV.", "r²SCAN+rVV10": 4.43, "HSE06-D3(BJ)": 4.07, "rev-vdW-DF2": 3.61, "RPBE": 0.53, "ωB97M-V": 4.54}, {"member": "SCH₃", "note": "[Hf with 4 SCH₃] → [vacancy] + Hf(SCH₃)₄. By a learned potential, the surface with 4 SCH₃ on its Hf atom and 4 F fewer is metastable by about 0.7 eV.", "r²SCAN+rVV10": 3.88, "HSE06-D3(BJ)": 3.75, "rev-vdW-DF2": 2.96, "RPBE": -0.44, "ωB97M-V": 3.98}, {"member": "acac", "note": "[Hf with 4 acac] → [vacancy] + Hf(acac)₄. With 4 acac, the Hf atom has moved 2.8 Å from its site, and is already partly removed. By a learned potential, the surface with 4 acac on its Hf atom and 4 F fewer is metastable by about 1.5 eV. Its own record lists a doubt.", "r²SCAN+rVV10": 4.19, "HSE06-D3(BJ)": 3.71, "rev-vdW-DF2": 3.04, "RPBE": -1.68, "ωB97M-V": 4.43}, {"member": "hfac", "note": "[Hf with 4 hfac] → [vacancy] + Hf(hfac)₄. With 4 hfac, the Hf atom has moved 3.4 Å from its site, and is already partly removed. By a learned potential, the surface with 4 hfac on its Hf atom and 4 F fewer is metastable by about 0.2 eV. Its own record lists a doubt.", "r²SCAN+rVV10": 2.54, "HSE06-D3(BJ)": 1.31, "rev-vdW-DF2": 1.04, "ωB97M-V": 2.57}, {"member": "tfac", "note": "[Hf with 4 tfac] → [vacancy] + Hf(tfac)₄. With 4 tfac, the Hf atom has moved 2.8 Å from its site, and is already partly removed. By a learned potential, the surface with 4 tfac on its Hf atom and 4 F fewer is metastable by about 0.9 eV. Its own record lists a doubt.", "r²SCAN+rVV10": 3.68, "HSE06-D3(BJ)": 2.81, "rev-vdW-DF2": 2.31, "RPBE": -2.99, "ωB97M-V": 3.91}]}, {"quantity": "the energy of the whole removal from this site, in eV", "methods_and_checks": ["A model of a step in thermal atomic layer etching. Materials and reagents are varied systematically, so this pair needn't be a known or workable etch. Each value is the energy of its equation's right side less the left, so a large positive one is a very unfavourable step. What isn't in square brackets is a gas. Each gas is the one written molecule, though some would condense or form dimers, as those of Al and Ga do strongly. Plane-wave PAW DFT, with no zero-point terms. Learned potentials proposed the structures, r²SCAN+rVV10 converged them, and any other method is a single point on those. RPBE has no dispersion term, so can put a state that dispersion binds, as it does a large adsorbed molecule, far too high. This sort missed our check against the temperatures at which chlorosilanes and TiCl₄ begin to etch fluoride powders, which tests only an order. Over 17 cases, the energy of an atom's whole removal from one flat face in r²SCAN+rVV10 put 28 of 38 like pairs (74%) in the measured order, where the mark was 75% and chance gives 50%. Those cases rest on seven slabs, and no other ligand or sort of surface was tested. With two or more ligands on the atom, one search alone can miss a far lower form. "], "members": [{"member": "Br", "note": "[surface] + 4 HBr → [vacancy] + HfBr₄ + 4 HF.", "r²SCAN+rVV10": 4.4, "rev-vdW-DF2": 3.56, "RPBE": 1.74, "ωB97M-V": 4.45}, {"member": "CF₃COO", "note": "[surface] + 4 CF₃COOH → [vacancy] + Hf(CF₃COO)₄ + 4 HF.", "r²SCAN+rVV10": 4.27, "HSE06-D3(BJ)": 3.98, "rev-vdW-DF2": 3.61, "RPBE": 2.54, "ωB97M-V": 4.21}, {"member": "CH₃", "note": "[surface] + 4 CH₄ → [vacancy] + Hf(CH₃)₄ + 4 HF.", "r²SCAN+rVV10": 13.5, "HSE06-D3(BJ)": 12.57, "rev-vdW-DF2": 12.31, "RPBE": 10.36, "ωB97M-V": 13.27}, {"member": "CH₃COO", "note": "[surface] + 4 CH₃COOH → [vacancy] + Hf(CH₃COO)₄ + 4 HF.", "r²SCAN+rVV10": 3.88, "HSE06-D3(BJ)": 3.58, "rev-vdW-DF2": 3.24, "RPBE": 2.21, "ωB97M-V": 3.82}, {"member": "Cl", "note": "[surface] + 4 HCl → [vacancy] + HfCl₄ + 4 HF.", "r²SCAN+rVV10": 4.41, "HSE06-D3(BJ)": 3.72, "rev-vdW-DF2": 3.53, "RPBE": 1.7, "ωB97M-V": 4.44}, {"member": "C₂H₅", "note": "[surface] + 4 C₂H₆ → [vacancy] + Hf(C₂H₅)₄ + 4 HF.", "r²SCAN+rVV10": 13.8, "HSE06-D3(BJ)": 12.91, "rev-vdW-DF2": 12.58, "RPBE": 10.95, "ωB97M-V": 13.63}, {"member": "H", "note": "[surface] + 4 H₂ → [vacancy] + HfH₄ + 4 HF.", "r²SCAN+rVV10": 13.27, "HSE06-D3(BJ)": 12.04, "rev-vdW-DF2": 12.1, "RPBE": 9.74, "ωB97M-V": 12.7}, {"member": "HCOO", "note": "[surface] + 4 HCOOH → [vacancy] + Hf(HCOO)₄ + 4 HF.", "r²SCAN+rVV10": 4.24, "HSE06-D3(BJ)": 3.96, "rev-vdW-DF2": 3.61, "RPBE": 2.51, "ωB97M-V": 4.17}, {"member": "I", "note": "[surface] + 4 HI → [vacancy] + HfI₄ + 4 HF.", "r²SCAN+rVV10": 4.95, "HSE06-D3(BJ)": 4.05, "rev-vdW-DF2": 4.12, "RPBE": 2.28, "ωB97M-V": 5.05}, {"member": "NH₂", "note": "[surface] + 4 NH₃ → [vacancy] + Hf(NH₂)₄ + 4 HF.", "r²SCAN+rVV10": 8.69, "HSE06-D3(BJ)": 7.96, "rev-vdW-DF2": 7.56, "RPBE": 5.83, "ωB97M-V": 8.52}, {"member": "NMe₂", "note": "[surface] + 4 HNMe₂ → [vacancy] + Hf(NMe₂)₄ + 4 HF.", "r²SCAN+rVV10": 8.42, "HSE06-D3(BJ)": 7.73, "rev-vdW-DF2": 7.25, "RPBE": 6.02, "ωB97M-V": 8.4}, {"member": "OCH₃", "note": "[surface] + 4 CH₃OH → [vacancy] + Hf(OCH₃)₄ + 4 HF.", "r²SCAN+rVV10": 5.53, "HSE06-D3(BJ)": 4.93, "rev-vdW-DF2": 4.47, "RPBE": 2.91, "ωB97M-V": 5.46}, {"member": "OH", "note": "[surface] + 4 H₂O → [vacancy] + Hf(OH)₄ + 4 HF.", "r²SCAN+rVV10": 5.91, "HSE06-D3(BJ)": 5.35, "rev-vdW-DF2": 4.88, "RPBE": 3.19, "ωB97M-V": 5.8}, {"member": "OiPr", "note": "[surface] + 4 iPrOH → [vacancy] + Hf(OiPr)₄ + 4 HF.", "r²SCAN+rVV10": 5.42, "HSE06-D3(BJ)": 4.77, "rev-vdW-DF2": 4.36, "RPBE": 3.02, "ωB97M-V": 5.32}, {"member": "SCH₃", "note": "[surface] + 4 CH₃SH → [vacancy] + Hf(SCH₃)₄ + 4 HF.", "r²SCAN+rVV10": 7.27, "HSE06-D3(BJ)": 6.47, "rev-vdW-DF2": 6.27, "RPBE": 4.78, "ωB97M-V": 7.39}, {"member": "acac", "note": "[surface] + 4 Hacac → [vacancy] + Hf(acac)₄ + 4 HF. Its own record lists a doubt.", "r²SCAN+rVV10": 3.6, "HSE06-D3(BJ)": 3.29, "rev-vdW-DF2": 3.04, "RPBE": 2.69, "ωB97M-V": 3.24}, {"member": "hfac", "note": "[surface] + 4 Hhfac → [vacancy] + Hf(hfac)₄ + 4 HF. Its own record lists a doubt.", "r²SCAN+rVV10": 2.92, "HSE06-D3(BJ)": 2.7, "rev-vdW-DF2": 2.39, "RPBE": 2.11, "ωB97M-V": 2.71}, {"member": "tfac", "note": "[surface] + 4 Htfac → [vacancy] + Hf(tfac)₄ + 4 HF. Its own record lists a doubt.", "r²SCAN+rVV10": 3.3, "HSE06-D3(BJ)": 3.01, "rev-vdW-DF2": 2.77, "RPBE": 2.48, "ωB97M-V": 2.93}]}, {"quantity": "the energy of the whole removal from the bulk crystal, in eV", "methods_and_checks": ["A model of a step in thermal atomic layer etching. Materials and reagents are varied systematically, so this pair needn't be a known or workable etch. Each value is the energy of its equation's right side less the left, so a large positive one is a very unfavourable step. What isn't in square brackets is a gas. Each gas is the one written molecule, though some would condense or form dimers, as those of Al and Ga do strongly. Plane-wave PAW DFT, with no zero-point terms. Learned potentials proposed the structures, r²SCAN+rVV10 converged them, and any other method is a single point on those. RPBE has no dispersion term, so can put a state that dispersion binds, as it does a large adsorbed molecule, far too high. This sort missed our check against the temperatures at which chlorosilanes and TiCl₄ begin to etch fluoride powders, which tests only an order. Over 17 cases, the energy of an atom's whole removal from one flat face in r²SCAN+rVV10 put 28 of 38 like pairs (74%) in the measured order, where the mark was 75% and chance gives 50%. Those cases rest on seven slabs, and no other ligand or sort of surface was tested. With two or more ligands on the atom, one search alone can miss a far lower form. "], "members": [{"member": "Br", "note": "[Hf's share of the crystal] + 4 HBr → HfBr₄ + 4 HF.", "r²SCAN+rVV10": 3.48, "HSE06-D3(BJ)": 2.79, "rev-vdW-DF2": 2.85, "RPBE": 1.42, "ωB97M-V": 3.54}, {"member": "CF₃COO", "note": "[Hf's share of the crystal] + 4 CF₃COOH → Hf(CF₃COO)₄ + 4 HF.", "r²SCAN+rVV10": 3.35, "HSE06-D3(BJ)": 3.13, "rev-vdW-DF2": 2.89, "RPBE": 2.22, "ωB97M-V": 3.3}, {"member": "CH₃", "note": "[Hf's share of the crystal] + 4 CH₄ → Hf(CH₃)₄ + 4 HF.", "r²SCAN+rVV10": 12.58, "HSE06-D3(BJ)": 11.73, "rev-vdW-DF2": 11.59, "RPBE": 10.04, "ωB97M-V": 12.35}, {"member": "CH₃COO", "note": "[Hf's share of the crystal] + 4 CH₃COOH → Hf(CH₃COO)₄ + 4 HF.", "r²SCAN+rVV10": 2.96, "HSE06-D3(BJ)": 2.74, "rev-vdW-DF2": 2.52, "RPBE": 1.89, "ωB97M-V": 2.9}, {"member": "Cl", "note": "[Hf's share of the crystal] + 4 HCl → HfCl₄ + 4 HF.", "r²SCAN+rVV10": 3.49, "HSE06-D3(BJ)": 2.87, "rev-vdW-DF2": 2.81, "RPBE": 1.38, "ωB97M-V": 3.53}, {"member": "C₂H₅", "note": "[Hf's share of the crystal] + 4 C₂H₆ → Hf(C₂H₅)₄ + 4 HF.", "r²SCAN+rVV10": 12.88, "HSE06-D3(BJ)": 12.06, "rev-vdW-DF2": 11.87, "RPBE": 10.63, "ωB97M-V": 12.72}, {"member": "H", "note": "[Hf's share of the crystal] + 4 H₂ → HfH₄ + 4 HF.", "r²SCAN+rVV10": 12.35, "HSE06-D3(BJ)": 11.19, "rev-vdW-DF2": 11.39, "RPBE": 9.42, "ωB97M-V": 11.78}, {"member": "HCOO", "note": "[Hf's share of the crystal] + 4 HCOOH → Hf(HCOO)₄ + 4 HF.", "r²SCAN+rVV10": 3.32, "rev-vdW-DF2": 2.89, "RPBE": 2.19, "ωB97M-V": 3.25}, {"member": "I", "note": "[Hf's share of the crystal] + 4 HI → HfI₄ + 4 HF.", "r²SCAN+rVV10": 4.03, "HSE06-D3(BJ)": 3.21, "rev-vdW-DF2": 3.41, "RPBE": 1.96, "ωB97M-V": 4.13}, {"member": "NH₂", "note": "[Hf's share of the crystal] + 4 NH₃ → Hf(NH₂)₄ + 4 HF.", "r²SCAN+rVV10": 7.77, "HSE06-D3(BJ)": 7.11, "rev-vdW-DF2": 6.84, "RPBE": 5.51, "ωB97M-V": 7.6}, {"member": "NMe₂", "note": "[Hf's share of the crystal] + 4 HNMe₂ → Hf(NMe₂)₄ + 4 HF.", "r²SCAN+rVV10": 7.5, "HSE06-D3(BJ)": 6.89, "rev-vdW-DF2": 6.54, "RPBE": 5.7, "ωB97M-V": 7.49}, {"member": "OCH₃", "note": "[Hf's share of the crystal] + 4 CH₃OH → Hf(OCH₃)₄ + 4 HF.", "r²SCAN+rVV10": 4.61, "HSE06-D3(BJ)": 4.08, "rev-vdW-DF2": 3.75, "RPBE": 2.59, "ωB97M-V": 4.55}, {"member": "OH", "note": "[Hf's share of the crystal] + 4 H₂O → Hf(OH)₄ + 4 HF.", "r²SCAN+rVV10": 4.99, "HSE06-D3(BJ)": 4.5, "rev-vdW-DF2": 4.17, "RPBE": 2.87, "ωB97M-V": 4.89}, {"member": "OiPr", "note": "[Hf's share of the crystal] + 4 iPrOH → Hf(OiPr)₄ + 4 HF.", "r²SCAN+rVV10": 4.5, "HSE06-D3(BJ)": 3.92, "rev-vdW-DF2": 3.65, "RPBE": 2.7, "ωB97M-V": 4.41}, {"member": "SCH₃", "note": "[Hf's share of the crystal] + 4 CH₃SH → Hf(SCH₃)₄ + 4 HF.", "r²SCAN+rVV10": 6.35, "HSE06-D3(BJ)": 5.62, "rev-vdW-DF2": 5.56, "RPBE": 4.46, "ωB97M-V": 6.48}, {"member": "acac", "note": "[Hf's share of the crystal] + 4 Hacac → Hf(acac)₄ + 4 HF. Its own record lists a doubt.", "r²SCAN+rVV10": 2.68, "HSE06-D3(BJ)": 2.44, "rev-vdW-DF2": 2.33, "RPBE": 2.37, "ωB97M-V": 2.33}, {"member": "hfac", "note": "[Hf's share of the crystal] + 4 Hhfac → Hf(hfac)₄ + 4 HF. Its own record lists a doubt.", "r²SCAN+rVV10": 2.0, "HSE06-D3(BJ)": 1.85, "rev-vdW-DF2": 1.68, "RPBE": 1.79, "ωB97M-V": 1.8}, {"member": "tfac", "note": "[Hf's share of the crystal] + 4 Htfac → Hf(tfac)₄ + 4 HF. Its own record lists a doubt.", "r²SCAN+rVV10": 2.38, "HSE06-D3(BJ)": 2.17, "rev-vdW-DF2": 2.05, "RPBE": 2.16, "ωB97M-V": 2.02}]}]}